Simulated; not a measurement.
{"formula": "FeAsP", "space_group": "P2_1/c", "property": "Seebeck coefficient against doping and temperature", "of": {"carriers": "electrons"}, "method": {"name": "Boltzmann equation at a constant relaxation time, on r²SCAN's bands with spin–orbit coupling", "program": "The DFT code and BoltzTraP2 26.3.1", "known_error": "In our tests on 18 doped crystals with gaps under 1 eV in r²SCAN, it missed 76 measured coefficients by 24 μV/K in the median, and nine in ten by under 100."}, "notes": ["BoltzTraP2 interpolated the bands from 386 k-points that symmetry leaves distinct, and misses further points near the edges by about 1 meV.", "The undoped values hang on the gap, and the coefficient above all on the assumption that electrons and holes have the same relaxation time. At 300 K they hold only for a perfect crystal, since a real one's defects can outnumber so few carriers. At 300 K the coefficient can be tens of μV/K off, since the sums count no state over 18 kT from the Fermi level.", "Each mass is that of one parabolic band with as many electrons and the same conductivity or Seebeck coefficient. Those are of the electrons alone, and count the undoped crystal's own among them.", "The values without an axis are for grains of all orientations side by side. In so low a symmetry the axes are the conductivity's principal ones, which are found anew at each doping and temperature.", "While one sign of carrier conducts, the coefficient depends on how the relaxation time changes with energy, and not on its length. The second set of values has scattering in proportion to the density of states, which in doped crystals missed measurements by more, nearly always falling short, and sometimes had the wrong sign.", "Doping only moves the Fermi level in the static crystal's bands, which is crude at 10²¹ per cm³. Phonon drag and polarons are left out, and whether the crystal can be so doped or so heated isn't calculated.", "The remaining notes are on the crystal's structure and ground state.", "r²SCAN puts the magnetic metals Cr, Fe and Co too low in energy beside many of their compounds, so one that has been made can seem unstable, most of all where that element is among its competing phases."], "caution": "Some of these results are doubtful; see the notes after them.", "values": {"net_doping_per_cm3": [1e+18, 1e+19, 1e+20, 1e+21], "seebeck_coefficient_microvolt_per_K": {"300 K": [-606, -408, -218, -78], "600 K": [-277, -464, -309, -134], "900 K": [-168, -209, -320, -176]}, "seebeck_coefficient_with_scattering_by_density_of_states_microvolt_per_K": {"300 K": [-551, -354, -168, -43], "600 K": [-455, -430, -249, -79], "900 K": [-310, -317, -282, -113]}, "seebeck_coefficient_by_axis_microvolt_per_K": {"best conducting": {"300 K": [-602, -404, -214, -75], "600 K": [-308, -463, -303, -133], "900 K": [-223, -256, -326, -176]}, "second": {"300 K": [-608, -411, -221, -80], "600 K": [-438, -486, -311, -131], "900 K": [-295, -317, -336, -170]}, "third": {"300 K": [-612, -414, -224, -81], "600 K": [33, -413, -316, -143], "900 K": [90, 30, -269, -186]}}, "conductivity_over_relaxation_time_1e18_per_ohm_m_s": {"300 K": [0.021, 0.21, 2.1, 19], "600 K": [0.078, 0.21, 1.9, 18], "900 K": [0.77, 0.83, 1.9, 15]}, "conductivity_over_relaxation_time_by_axis_1e18_per_ohm_m_s": {"best conducting": {"300 K": [0.028, 0.28, 2.8, 24], "600 K": [0.099, 0.27, 2.5, 22], "900 K": [0.92, 1.0, 2.4, 19]}, "second": {"300 K": [0.025, 0.25, 2.5, 24], "600 K": [0.082, 0.25, 2.3, 22], "900 K": [0.81, 0.89, 2.3, 19]}, "third": {"300 K": [0.0094, 0.094, 0.94, 9.3], "600 K": [0.053, 0.1, 0.91, 8.8], "900 K": [0.59, 0.59, 1.0, 7.9]}}, "undoped_seebeck_coefficient_microvolt_per_K": {"300 K": -234, "600 K": -186, "900 K": -163}, "undoped_seebeck_coefficient_with_scattering_by_density_of_states_microvolt_per_K": {"300 K": -744, "600 K": -432, "900 K": -310}, "undoped_seebeck_coefficient_by_axis_microvolt_per_K": {"best conducting": {"300 K": -231, "600 K": -226, "900 K": -219}, "second": {"300 K": -573, "600 K": -386, "900 K": -292}, "third": {"300 K": 251, "600 K": 152, "900 K": 96}}, "undoped_conductivity_over_relaxation_time_1e18_per_ohm_m_s": {"300 K": 0.00011, "600 K": 0.072, "900 K": 0.77}, "undoped_conductivity_over_relaxation_time_by_axis_1e18_per_ohm_m_s": {"best conducting": {"300 K": 0.00015, "600 K": 0.09, "900 K": 0.92}, "second": {"300 K": 0.0001, "600 K": 0.072, "900 K": 0.8}, "third": {"300 K": 7.2e-05, "600 K": 0.053, "900 K": 0.59}}, "undoped_carriers_of_each_sign_per_cm3": {"300 K": 3200000000000000.0, "600 K": 2.5e+18, "900 K": 3.3e+19}, "fermi_level_above_the_conduction_band_bottom_eV": {"300 K": [-0.12, -0.06, 0.01, 0.14], "600 K": [-0.23, -0.17, -0.05, 0.12], "900 K": [-0.22, -0.21, -0.13, 0.08]}, "conductivity_mass_in_electron_masses": {"300 K": [1.4, 1.4, 1.4, 1.5], "600 K": [1.5, 1.5, 1.5, 1.6], "900 K": [1.7, 1.7, 1.7, 1.8]}, "seebeck_mass_in_electron_masses": {"300 K": [2.4, 2.4, 2.4, 2.7], "600 K": [2.5, 2.5, 2.5, 2.6], "900 K": [2.6, 2.6, 2.6, 2.6]}, "highest_power_factor_over_relaxation_time_1e10_W_per_m_K2_s": {"300 K": 12, "600 K": 32, "900 K": 47}, "doping_at_that_power_factor_per_cm3": {"300 K": 5e+20, "600 K": 9e+20, "900 K": 1e+21}, "seebeck_coefficient_at_that_power_factor_microvolt_per_K": {"300 K": -114, "600 K": -144, "900 K": -176}, "gap_of_these_bands_eV": 0.56}, "structure": {"cell": {"a": 5.595, "b": 5.799, "c": 5.807, "beta": 118.77}, "sites": [["Fe", "4e", 0.2399, 0.0064, 0.4917], ["As", "4e", 0.3353, 0.6311, 0.6659], ["P", "4e", 0.1592, 0.1372, 0.8147]], "relaxed_in": "r²SCAN", "starting_structure": "a calculated one from the Alexandria database"}, "ground_state": {"method": "r²SCAN", "program": "dft", "energy_above_hull_meV_per_atom": 33, "magnetic_order": "none"}, "notes_on_the_results": {"notes": ["The undoped crystal's own electrons and holes change the coefficient by 10 μV/K or more up to 10¹⁹ per cm³ at 600 K and up to 10²⁰ at 900 K, and the second set's often at heavier doping and lower temperature too. Those values hang on the gap, and on giving electrons and holes the same relaxation time. r²SCAN usually makes a gap too narrow.", "The bands have a gap of 0.56 eV, against a gap of 0.57 eV without spin–orbit coupling.", "Within 0.3 eV of their bottom, the conduction bands have minima at a point near k = (0.53, 0, −0.26) (2 valleys). Here k is in the reciprocal axes of the conventional cell. Valleys with a barrier of under 15 meV between them count as one.", "The highest power factor is sought among the dopings of 10¹⁷ to 10²¹ per cm³ that give the coefficient the carriers' own sign, and leave the Fermi level within 0.5 eV of the gap. At 900 K it is still rising at one of those limits.", "The remaining notes are on the crystal's structure and ground state.", "At its size, the gap in r²SCAN is typically 20 to 40% too narrow, by our tests, and can be under half the real one."]}, "run_times": {"this_property": ["r²SCAN+SOC single point with band energies, 4 runs (12 atoms, 120 k-points): from 16 s (bands at 75 k-points) to 56 s (bands at 149 k-points) on 16 vCPUs, summing to 2.1 min.", "BoltzTraP2, band interpolation and Boltzmann transport (12 atoms, 14 bands, 386 irreducible k-points): 8 s on 4 vCPUs (AMD EPYC).", "BoltzTraP2, band interpolation and search for valleys (12 atoms, 14 bands, 386 irreducible k-points): 4 s on 4 vCPUs (AMD EPYC).", "Together these used 35 vCPU-minutes."]}}